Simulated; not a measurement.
{"material": "amorphous Al₅₃Mg₄₇ oxynitride with 7% N", "nominal_atomic_percent": {"Al": 23.85, "Mg": 21.15, "N": 3.85, "O": 51.15}, "how_its_cells_were_made": "The learned potential PET-MAD-S 1.6 cooled 6 melts of about 100 atoms (starting temperature 3000 to 3700 K) at 66 to 81 K/ps, with its pressure corrected to DFT's, to 45% of their starting temperature, and then to 300 K in a few ps. VASP, in r²SCAN+rVV10 without spin, then relaxed each glass's atoms and volume at 0 K. Springs kept the hot anions from pairing. So fast a quench leaves more disorder than a real glass has, and the composition may really crystallise or unmix.", "cell": "Number 2 of 6. One cell's values scatter about the glass's.", "atoms_in_the_cell": {"Al": 24, "Mg": 21, "N": 4, "O": 51}, "structure": {"method": "A learned potential's quench, last relaxed in r²SCAN+rVV10 by our DFT code.", "cubic_cell_side_angstrom": 10.506, "positions_angstrom": {"Al": [[7.66, 2.24, 3.91], [6.24, 1.41, 1.67], [0.25, 2.38, 3.75], [1.7, 0.05, 8.01], [7.31, 5.67, 1.89], [4.17, 1.33, 3.24], [5.13, 3.09, 5.26], [4.93, 7.11, 3.21], [0.17, 3.21, 6.51], [7.46, 8.51, 1.53], [6.77, 0.14, 9.59], [9.42, 0.31, 2.36], [1.11, 0.69, 0.18], [9.9, 4.14, 9.12], [2.32, 3.88, 4.0], [0.56, 8.42, 5.91], [9.5, 6.08, 7.04], [2.18, 8.57, 0.02], [5.22, 8.06, 6.59], [9.62, 0.35, 5.38], [4.56, 4.2, 2.35], [9.35, 1.17, 8.33], [3.83, 5.84, 5.73], [4.57, 1.51, 7.78]], "Mg": [[4.16, 6.0, 0.31], [1.83, 3.98, 0.77], [4.65, 9.12, 1.54], [7.16, 6.63, 9.31], [4.38, 9.01, 8.84], [4.13, 1.64, 10.49], [7.85, 8.82, 7.1], [8.7, 2.44, 0.59], [6.26, 0.25, 5.21], [2.48, 3.1, 8.75], [9.89, 4.53, 2.2], [6.24, 3.55, 10.17], [8.22, 4.82, 4.88], [4.53, 4.89, 8.25], [1.67, 9.72, 3.26], [3.27, 0.19, 5.86], [10.15, 6.45, 0.18], [7.2, 7.52, 4.62], [2.01, 6.63, 2.98], [1.97, 6.44, 8.34], [9.8, 7.54, 3.15]], "N": [[0.02, 0.58, 3.78], [5.55, 5.71, 2.24], [5.01, 1.49, 6.07], [3.95, 3.12, 3.73]], "O": [[10.49, 4.39, 0.22], [6.74, 3.58, 4.64], [6.52, 8.95, 5.69], [4.11, 9.32, 6.93], [1.14, 3.46, 2.67], [8.0, 4.2, 1.24], [1.23, 3.0, 5.14], [6.93, 1.64, 10.5], [9.53, 4.49, 6.28], [1.56, 9.75, 1.22], [3.89, 7.99, 0.04], [10.0, 1.56, 6.71], [6.6, 9.53, 0.44], [0.87, 8.09, 4.19], [7.99, 1.43, 2.27], [2.56, 5.54, 4.57], [7.93, 6.98, 0.71], [8.05, 10.47, 8.4], [10.13, 1.17, 0.99], [1.13, 7.37, 9.88], [8.91, 2.7, 9.1], [9.13, 5.76, 8.79], [5.79, 5.36, 9.66], [8.03, 0.96, 5.04], [5.12, 0.34, 9.05], [5.23, 2.97, 1.26], [1.48, 9.8, 6.46], [3.07, 5.04, 1.77], [3.75, 6.67, 7.28], [8.15, 6.75, 6.19], [6.23, 8.31, 2.8], [2.54, 9.8, 9.32], [5.95, 1.28, 3.47], [2.75, 1.42, 7.65], [3.47, 7.94, 2.74], [8.23, 6.22, 3.4], [2.21, 2.1, 0.02], [4.52, 4.36, 6.32], [0.33, 0.52, 9.04], [3.13, 0.2, 3.96], [0.25, 6.31, 2.08], [8.92, 9.12, 2.28], [0.77, 3.77, 8.05], [6.25, 7.98, 8.15], [9.21, 3.28, 3.74], [4.63, 2.9, 8.9], [9.46, 9.22, 6.0], [2.87, 4.97, 9.42], [5.1, 6.91, 5.01], [0.52, 6.97, 6.95], [4.56, 0.57, 1.57]]}}, "density": {"method": "The volume that VASP's r²SCAN+rVV10 gave after the learned potential's quench.", "known_error": "It was 4% from the measured density (root mean square) in 45 oxide glasses and dense films.", "g_per_cm3": 2.91}, "thermal_conductivity": {"method": "Calculated by the harmonic theory of Allen and Feldman, in r²SCAN+rVV10 without spin, by our plane-wave PAW DFT code. That relaxed the cell's atoms again at its volume, to 0.003 eV/Å, and found its force constants by perturbation theory, at 500 eV and Γ. They were interpolated to 4×4×4 wavevectors, with the long-ranged forces of the Born charges. A mode's diffusivity sums its couplings to the others by the heat flux, and we gave that sum's delta function a Gaussian's standard deviation of 1.4 meV, which is four spacings of the lower half of the modes. The modes have Bose–Einstein statistics, and the structure is frozen at every temperature. Anharmonicity, the long free paths of sound waves, any electrons' heat and a film's interfaces are left out.", "known_error": "It usually reads low, and it failed its check on films. For about 55 bulk oxide glasses at room temperature, it gave a median 0.8 of the measured value, and 0.65 to 1.1 for eight in ten. About a quarter of those were measured as diffusivities, which we multiplied by our own heat capacities. For 19 oxide and nitride films the median was 0.8 too, but that range was 0.5 to 1.6, and it predicted the changes between one laboratory's films no better than assuming none. In–Zn and In–Ga–Zn oxides read 0.45 to 0.75, and no oxide of Hf or Zr could be checked. Other temperatures are nearly unchecked, and the cold values can be much lower still, as Si₃N₄'s was at 100 K.", "at_300_k_w_per_m_k": 1.47, "along_x_y_and_z_at_300_k_w_per_m_k": [1.48, 1.46, 1.49], "by_temperature_w_per_m_k": {"100 K": 0.612, "150 K": 0.949, "200 K": 1.19, "250 K": 1.36, "300 K": 1.47, "400 K": 1.62, "500 K": 1.71, "600 K": 1.76}}, "dielectric_response": {"method": "Perturbation theory in r²SCAN+rVV10 by our DFT code, on a shifted 2×2×2 mesh, with the ions' part from the harmonic modes at Γ. One soft mode can dominate that part in a cell.", "known_error": "These weren't themselves checked against measurements. In 356 oxide cells both constants were a median 2% above those of a method in VASP, whose static constant erred by about 25% against measured oxides. That one was 1.6 to 1.8 times too high for five of nine films with much La or Zr, and only 0.4 to 0.6 of the four highest measured constants, those of Nb₂O₅, SrTa₂O₆, LaLuO₃ and a bismuth borate.", "electronic_dielectric_constant": 2.84, "static_dielectric_constant": 9.12, "mean_born_charges_e": {"Al": 2.54, "Mg": 1.97, "N": -2.08, "O": -1.84}}, "run_times": ["r²SCAN+rVV10 relaxation, perturbation theory with a field and Allen–Feldman sums in our DFT code (100 atoms): 384 s on 16 vCPUs (AMD EPYC)."]}